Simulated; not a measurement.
{"formula": "Mo2IrPt", "space_group": "Pmmm", "property": "optical response and colour of a metal", "method": {"name": "r²SCAN", "program": "dft", "known_error": "In our tests on 21 metals, its reflectance near 633 nm missed the measured one by 4 percentage points in the median, but by 19 to 28 in copper, TiN and AuAl₂, and in an earlier test by 38 in VN."}, "notes": ["The spectrum is that of independent particles, without local fields or spin–orbit coupling. The free electrons' damping isn't calculated, but taken as 0.1 eV. The transitions between bands are smeared by 0.1 eV, and their lifetimes, which would smooth peaks and dips, are left out.", "A reflectance is a flat surface's at normal incidence, and the colour is that of its mirror reflection in daylight. They and ε are means over polarisations. The film is free-standing and has that mean ε, and the sunlight is AM1.5G. The sphere is far smaller than the wavelength, and a value for a range is a mean over photon energy.", "The lowest plasmon is taken as the first energy at which ε₁ rises through zero with an ε₂ under 2, or under 5 if that zero is sharp. The strongest peak of energy loss can lie far higher. Over 8 eV ε₁ often grazes zero, so the plasmon can be many eV wide, and another zero could have counted. Its energy hasn't been tested against measurement."], "structure": {"cell": {"a": 2.73, "b": 4.005, "c": 5.473}, "sites": [["Mo", "2q", 0, 0, 0.239], ["Ir", "1f", 0.5, 0.5, 0], ["Pt", "1h", 0.5, 0.5, 0.5]], "relaxed_in": "r²SCAN", "starting_structure": "a calculated one from the Alexandria database"}, "values": {"unscreened_plasma_energy_of_free_electrons_eV": 6.14, "least_unscreened_plasma_energy_over_polarisations_eV": 5.06, "polarisation_of_plasmon_and_onset": "along a", "lowest_plasmon_eV": 13.37, "interband_onset_eV": null, "reflectance_percent": {"450 nm": 62, "550 nm": 64, "633 nm": 64, "650 nm": 65}, "permittivity_at_633_nm": {"ε1": 0.54, "ε2": 41}, "interband_ε2": {"0.5 eV": 44, "0.75 eV": 61, "1 eV": 49, "1.25 eV": 43, "1.5 eV": 48, "2 eV": 40, "3 eV": 31, "5 eV": 12}, "colour_CIELAB": {"L*": 84, "a*": -1, "b*": 1, "C*": 1}, "sunlight_absorbed_by_an_opaque_piece_percent": 34, "daylight_through_a_10_nm_film_percent": 10, "width_of_hyperbolic_range_eV": 0.0, "absorption_of_a_small_sphere_in_water_um2_per_um3": {"400 to 700 nm": 7.5, "700 to 1350 nm": 3.0}, "mean_interband_ε2_from_800_to_2500_nm": 50}, "ground_state": {"method": "r²SCAN", "program": "dft", "energy_above_hull_meV_per_atom": 29, "magnetic_order": "none"}, "notes_on_the_results": {"notes": ["The free electrons' plasma energy is 6.14 eV (7.2 along a, 6.0 along b and 5.1 along c). The plasmon is given for light polarised along a, where the crystal conducts best. That polarisation's ε₁ first rises through zero at 1.10 eV, but with an ε₂ of 43 that is too damped to count as a plasmon. The lowest zero that is sharp, or has little loss, is the plasmon at 13.37 eV.", "Up to 8 eV, the mean ε₂ of the transitions between bands has a local peak of 61 at 0.8 eV. For light polarised along a, the ε₂ of the transitions between bands is already over 1 at 0.3 eV, the lowest energy that is looked at, so no onset is given. A clear window, in which it stays under 1 just above the plasmon, is looked for only where the plasmon lies under 5 eV.", "At 633 nm, by axis, ε is −2.5 + 41i along a, 4.3 + 38i along b and −0.12 + 45i along c. Depending on the polarisation, it reflects 66% along a, 62% along b and 66% along c, a contrast of 4 points.", "The absorption of a small sphere of it in water has no strong, clear peak between 0.5 and 5 eV, but rises to 39 μm² per μm³ by 5 eV. The sphere's plasmon needs ε₁ near −3.5 and a small ε₂.", "From 1.61 eV to 2.44 eV, ε₁ is negative for one polarisation and positive for another, and that is the widest of several such stretches. But to count as hyperbolic it has to be larger in size than ε₂ in both, and no such range is 0.05 eV wide. Within that stretch it comes nearest at 2.23 eV, where ε is −3.0 + 39i along a, 3.4 + 34i along b and −4.2 + 43i along c."]}, "run_times": {"this_property": ["r²SCAN single point with independent-particle optics (4 atoms, 960 k-points, 480-point k-mesh for the optics, 72 bands, k·p interpolation between the k-points): 48 s on 4 vCPUs (AMD EPYC)."]}}